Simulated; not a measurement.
{"material": "amorphous As₁₆Te₅₈Se₂₆", "nominal_atomic_percent": {"As": 16.0, "Se": 26.0, "Te": 58.0}, "how_its_cells_were_made": "A learned potential (a NEP) cooled 6 melts of about 100 atoms (starting temperature 1200 K) at 0.7 K/ps, under 0.3 GPa, and another, PET-MAD, annealed them. VASP, in r²SCAN+rVV10 without spin, then relaxed each glass's atoms and volume at 0 K. The melts were cooled under a load, which was chosen to bring six trial glasses near their measured densities. So fast a quench leaves more disorder than a real glass has, and the composition may really crystallise or unmix.", "cell": "Number 5 of 6. One cell's values scatter about the glass's.", "atoms_in_the_cell": {"As": 16, "Se": 26, "Te": 58}, "structure": {"method": "A learned potential's quench, last relaxed in r²SCAN+rVV10 by our DFT code.", "cubic_cell_side_angstrom": 14.95, "positions_angstrom": {"As": [[6.97, 4.45, 10.4], [14.43, 8.75, 2.32], [10.94, 1.72, 2.81], [10.66, 13.7, 1.21], [7.91, 5.15, 7.11], [1.61, 8.88, 6.49], [0.75, 5.2, 7.71], [5.28, 2.7, 1.7], [10.26, 0.31, 6.44], [6.66, 7.4, 7.14], [1.86, 3.39, 0.8], [5.88, 1.86, 12.74], [11.66, 3.21, 8.1], [13.53, 10.16, 5.48], [9.01, 14.64, 12.68], [9.22, 8.74, 5.44]], "Se": [[5.07, 2.81, 4.08], [13.94, 9.01, 13.8], [9.67, 14.63, 3.28], [5.5, 4.6, 8.45], [13.88, 2.19, 8.03], [7.02, 2.01, 10.6], [3.31, 1.51, 0.92], [12.67, 8.5, 3.92], [11.2, 3.12, 5.81], [14.85, 2.22, 0.06], [8.92, 3.11, 2.7], [1.01, 6.94, 2.76], [6.49, 0.59, 1.37], [10.23, 1.22, 8.74], [14.3, 6.4, 6.11], [1.79, 6.95, 8.98], [0.78, 10.35, 4.59], [9.05, 5.02, 9.25], [6.83, 13.95, 12.09], [7.27, 8.1, 4.23], [8.65, 13.46, 14.76], [11.42, 0.95, 0.54], [13.69, 10.69, 8.65], [8.32, 9.04, 7.64], [7.86, 2.18, 14.14], [0.89, 13.94, 9.29]], "Te": [[9.75, 5.49, 2.23], [14.47, 0.3, 3.5], [10.39, 9.9, 14.6], [8.36, 8.32, 11.38], [10.18, 6.17, 5.77], [9.15, 4.18, 13.18], [13.36, 14.13, 5.86], [12.0, 3.21, 11.53], [14.41, 13.58, 11.74], [0.74, 7.32, 12.99], [4.17, 9.43, 6.17], [12.28, 12.14, 4.3], [2.63, 4.56, 5.95], [4.44, 11.53, 8.03], [5.15, 4.47, 13.21], [12.92, 4.36, 2.94], [2.66, 1.21, 12.01], [13.74, 4.59, 0.27], [1.32, 10.86, 8.25], [0.32, 13.08, 0.86], [2.86, 2.92, 9.81], [2.44, 4.24, 13.21], [4.79, 8.19, 13.42], [8.4, 6.25, 14.86], [1.83, 11.46, 14.04], [12.1, 14.68, 10.17], [3.02, 9.27, 11.58], [9.9, 12.69, 7.1], [6.42, 14.02, 6.92], [12.25, 6.9, 7.59], [3.52, 9.7, 2.11], [8.79, 9.03, 1.88], [2.48, 0.83, 6.51], [0.1, 2.92, 4.03], [8.32, 10.71, 12.97], [7.64, 11.54, 2.65], [4.31, 12.52, 13.95], [3.78, 6.53, 4.32], [4.64, 1.19, 8.25], [12.03, 5.99, 12.29], [6.27, 5.2, 4.16], [8.14, 13.2, 9.2], [3.39, 13.07, 3.02], [5.76, 10.42, 0.55], [2.73, 7.37, 0.67], [7.81, 1.3, 6.07], [12.66, 7.62, 0.67], [14.49, 6.72, 10.41], [11.02, 8.11, 10.77], [2.54, 13.16, 5.7], [13.07, 12.59, 14.21], [10.38, 12.7, 11.25], [14.49, 2.61, 10.52], [5.93, 14.16, 3.41], [3.07, 13.82, 10.51], [13.84, 10.88, 11.18], [5.34, 7.18, 9.4], [5.45, 10.16, 10.29]]}}, "density": {"method": "The volume that VASP's r²SCAN+rVV10 gave after the learned potential's quench.", "known_error": "It was about 4% under the measured density in 32 chalcogenide glasses and films.", "g_per_cm3": 5.29}, "thermal_conductivity": {"method": "Calculated by the harmonic theory of Allen and Feldman, in r²SCAN+rVV10 without spin, by our plane-wave PAW DFT code. That relaxed the cell's atoms again at its volume, to 0.003 eV/Å, and found its force constants by perturbation theory, at 300 eV and Γ. They were interpolated to 4×4×4 wavevectors. The long-ranged forces of the Born charges are left out in this cell, where the filled and empty levels at that k-point, which may be a defect's, lie within 0.5 eV, and the levels there are smeared by 0.05 eV. A mode's diffusivity sums its couplings to the others by the heat flux, and we gave that sum's delta function a Gaussian's standard deviation of 0.28 meV, which is four spacings of the lower half of the modes. The modes have Bose–Einstein statistics, and the structure is frozen at every temperature. Anharmonicity, the long free paths of sound waves, any electrons' heat and a film's interfaces are left out.", "known_error": "It usually reads low, and it failed its check on changes. For about 35 chalcogenide glasses and films at room temperature, it gave a median of about 0.75 of the measured value, and 0.6 to 1.15 for eight in ten. Most bulk selenides read about 0.7, as did Ge₂Sb₂Te₅, the best-measured film, while one laboratory's films and two Te-rich glasses mostly read high. It followed the changes among bulk Ge–Ga–Se glasses, but among like tellurides it did worse than assuming none. Other temperatures are unchecked, and many such glasses soften or crystallise below 600 K.", "at_300_k_w_per_m_k": 0.135, "along_x_y_and_z_at_300_k_w_per_m_k": [0.137, 0.124, 0.146], "by_temperature_w_per_m_k": {"100 K": 0.128, "150 K": 0.133, "200 K": 0.134, "250 K": 0.135, "300 K": 0.135, "400 K": 0.136, "500 K": 0.136, "600 K": 0.136}}, "run_times": ["r²SCAN+rVV10 relaxation, perturbation theory and Allen–Feldman sums in our DFT code (100 atoms): 2,476 s on 16 vCPUs (AMD EPYC)."]}